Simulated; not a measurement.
{"formula": "Sr2FeCrAsO3", "space_group": "P4/nmm", "property": "infrared spectrum", "method": {"name": "r²SCAN, from the harmonic vibrations at Γ and the Born charges, with those charges from Berry phases, and with the electronic permittivity in PBEsol+U (U = 2.8 eV on Cr and 3.5 eV on Fe)", "program": "dft", "known_error": "In our tests of r²SCAN on 200 measured infrared and Raman lines of 41 crystals, half of the frequencies were within 1.6% and nine in ten within 7%, soft ones worst, but no intensity was compared with a measurement; none of those tests was on a magnet."}, "notes": ["By symmetry, the optical modes are 6A1g + 2B1g + 8Eg, seen in Raman spectra alone; 6A2u + 7Eu, seen in infrared spectra alone; and B2u, seen in neither.", "Only a few kinds of bond are examined in naming a mode's motion, so it may also stretch others.", "The magnetic order has less symmetry than the atoms, and the modes are averaged over its domains, so any splitting that it causes is left out.", "The lines are at their harmonic, transverse frequencies. Stability away from Γ wasn't calculated. Intensities are areas, averaged over directions and for a mole of the formula as it's written. A relative one has the largest as 100, and is null where symmetry forbids the line. Brackets give the direction of the field that is absorbed. Only the main shares of the kinetic energy are given.", "The remaining notes are on the crystal's structure and ground state.", "In square sheets of Fe in tetrahedra, r²SCAN gives moments that are too large, and often a gap. Real crystals with such sheets are mostly metals, with smaller moments or, as in FeSe and LiFeAs, no magnetic order.", "r²SCAN can choose the wrong magnetic order, or give one to a crystal that really has none."], "caution": "Some of these results are doubtful; see the notes after them.", "structure": {"origin_choice": 2, "cell": {"a": 3.931, "c": 15.805}, "sites": [["Sr", "2c", 0.25, 0.25, 0.1967], ["Sr", "2c", 0.25, 0.25, 0.415], ["Fe", "2a", 0.75, 0.25, 0], ["Cr", "2c", 0.25, 0.25, 0.6885], ["As", "2c", 0.25, 0.25, 0.9088], ["O", "2c", 0.25, 0.25, 0.5695], ["O", "4f", 0.75, 0.25, 0.2967]], "relaxed_in": "r²SCAN", "starting_structure": "a calculated one from the Materials Project"}, "values": {"infrared_active_lines": 13, "strongest_line_cm-1": 379, "its_intensity_km_per_mol": 1520, "total_intensity_km_per_mol": 5832, "highest_polar_longitudinal_frequency_cm-1": 693, "lines": [{"frequency_cm-1": 64, "symmetry": "Eg", "relative_intensity": null, "raman_active": true, "kinetic_energy": "Sr 61%, Cr 19%"}, {"frequency_cm-1": 69, "symmetry": "Eu (⊥ c)", "relative_intensity": 2, "raman_active": false, "kinetic_energy": "Sr 37%, As 28%, Fe 27%"}, {"frequency_cm-1": 79, "symmetry": "A2u (∥ c)", "relative_intensity": 2, "raman_active": false, "kinetic_energy": "As 36%, Fe 26%, Sr 25%"}, {"frequency_cm-1": 109, "symmetry": "Eg", "relative_intensity": null, "raman_active": true, "kinetic_energy": "Sr 82%"}, {"frequency_cm-1": 115, "symmetry": "Eu (⊥ c)", "relative_intensity": 2, "raman_active": false, "kinetic_energy": "Sr 75%"}, {"frequency_cm-1": 116, "symmetry": "A1g", "relative_intensity": null, "raman_active": true, "kinetic_energy": "Sr 63%, O 15%"}, {"frequency_cm-1": 133, "symmetry": "Eg", "relative_intensity": null, "raman_active": true, "kinetic_energy": "As 49%, Fe 28%"}, {"frequency_cm-1": 163, "symmetry": "Eu (⊥ c)", "relative_intensity": 42, "raman_active": false, "kinetic_energy": "O 55%, Sr 33%"}, {"frequency_cm-1": 175, "symmetry": "Eg", "relative_intensity": null, "raman_active": true, "kinetic_energy": "O 44%, Sr 33%, Cr 22%"}, {"frequency_cm-1": 184, "symmetry": "A2u (∥ c)", "relative_intensity": 4, "raman_active": false, "kinetic_energy": "Sr 85%"}, {"frequency_cm-1": 186, "symmetry": "A1g", "relative_intensity": null, "raman_active": true, "kinetic_energy": "As 74%"}, {"frequency_cm-1": 199, "symmetry": "A1g", "relative_intensity": null, "raman_active": true, "kinetic_energy": "Sr 73%, Cr 22%"}, {"frequency_cm-1": 201, "symmetry": "B1g", "relative_intensity": null, "raman_active": true, "kinetic_energy": "Fe 100%"}, {"frequency_cm-1": 214, "symmetry": "A2u (∥ c)", "relative_intensity": 17, "raman_active": false, "kinetic_energy": "Sr 42%, Cr 34%, O 22%"}, {"frequency_cm-1": 218, "symmetry": "A1g", "relative_intensity": null, "raman_active": true, "kinetic_energy": "Sr 51%, Cr 24%, As 19%"}, {"frequency_cm-1": 233, "symmetry": "Eu (⊥ c)", "relative_intensity": 8, "raman_active": false, "kinetic_energy": "Fe 34%, As 33%, O 20%"}, {"frequency_cm-1": 236, "symmetry": "Eu (⊥ c)", "relative_intensity": 0, "raman_active": false, "kinetic_energy": "O 36%, Cr 22%, As 16%"}, {"frequency_cm-1": 249, "symmetry": "Eg", "relative_intensity": null, "raman_active": true, "kinetic_energy": "O 69%, Cr 23%"}, {"frequency_cm-1": 262, "symmetry": "Eg", "relative_intensity": null, "raman_active": true, "kinetic_energy": "Fe 65%, As 34%"}, {"frequency_cm-1": 276, "symmetry": "A2u (∥ c)", "relative_intensity": 0, "raman_active": false, "kinetic_energy": "Fe 56%, As 41%"}, {"frequency_cm-1": 296, "symmetry": "B1g", "relative_intensity": null, "raman_active": true, "kinetic_energy": "O 100%"}, {"frequency_cm-1": 297, "symmetry": "B2u", "relative_intensity": null, "raman_active": false, "kinetic_energy": "O 100%"}, {"frequency_cm-1": 379, "symmetry": "Eu (⊥ c)", "relative_intensity": 100, "raman_active": false, "kinetic_energy": "O 74%, Cr 25%"}, {"frequency_cm-1": 379, "symmetry": "Eg", "relative_intensity": null, "raman_active": true, "kinetic_energy": "O 74%, Cr 25%"}, {"frequency_cm-1": 414, "symmetry": "A2u (∥ c)", "relative_intensity": 35, "raman_active": false, "kinetic_energy": "O 71%, Cr 26%"}, {"frequency_cm-1": 442, "symmetry": "A1g", "relative_intensity": null, "raman_active": true, "kinetic_energy": "O 87%"}, {"frequency_cm-1": 504, "symmetry": "Eu (⊥ c)", "relative_intensity": 97, "raman_active": false, "kinetic_energy": "O 93%", "motion": "stretches Cr–O"}, {"frequency_cm-1": 504, "symmetry": "Eg", "relative_intensity": null, "raman_active": true, "kinetic_energy": "O 93%", "motion": "stretches Cr–O"}, {"frequency_cm-1": 628, "symmetry": "A2u (∥ c)", "relative_intensity": 74, "raman_active": false, "kinetic_energy": "O 88%", "motion": "stretches Cr–O"}, {"frequency_cm-1": 661, "symmetry": "A1g", "relative_intensity": null, "raman_active": true, "kinetic_energy": "O 83%, Cr 17%", "motion": "stretches Cr–O"}]}, "ground_state": {"method": "r²SCAN", "program": "dft", "energy_above_hull_meV_per_atom": 0, "magnetic_order": "antiferromagnetic"}, "notes_on_the_results": {"notes": ["For one entry of the Born tensor of the site Fe, r²SCAN gives 0.70 e and HSE06 gives −6.42 e. So large a difference is rare in our runs, and either calculation's Born charges may be far off, as may any figure that rests on them.", "HSE06 gave no electronic permittivity. The response to a field didn't converge with the k-points of our usual mesh, and no finer one was run. So PBEsol stood in for HSE06, with a U of 2.8 eV on Cr and 3.5 eV on Fe. In our tests PBEsol+U's value was 8 to 34% above HSE06's in seven magnets, and 81% in one with a narrow gap, so it doesn't compare well with another crystal's in HSE06.", "The second strongest line, at 504 cm⁻¹, is 97% as strong as the strongest, so a small error could make them change places.", "The Born charges, as means over directions and each element's atoms, are 2.72 for Sr, 0.46 for Fe, 3.66 for Cr, −1.62 for As and −2.65 for O. A line's dipole needn't follow from the mean Born charges, since their principal values run from 2.39 to 3.79 for Sr, from −0.01 to 0.70 for Fe, from −1.83 to −1.20 for As and from −4.24 to −1.85 for O.", "The remaining notes are on the crystal's structure and ground state.", "In its magnetic order, a distortion strains the crystal by up to 0.5%, which is averaged out in the structure that is given."]}, "run_times": {"this_property": ["r²SCAN finite-difference Γ-point phonons with their ground state (32 atoms, 100 k-points, spin-polarised): 1.8 h on 16 vCPUs (AMD EPYC).", "r²SCAN single point with Berry-phase polarisation, 30 runs (32 atoms, 147 k-points, spin-polarised): 6.8 to 22 min each on 16 vCPUs (AMD EPYC), summing to 7.1 h.", "HSE06 single point (32 atoms, 18 k-points, spin-polarised): 92 s on 16 vCPUs (AMD EPYC).", "HSE06 DFPT permittivity and Born charges with their ground state (32 atoms, 18 k-points, spin-polarised): 2.4 h on 32 vCPUs (AMD EPYC).", "PBEsol+U single point (32 atoms, 18 k-points, spin-polarised): 34 s on 4 vCPUs (AMD EPYC).", "PBEsol+U single point (32 atoms, 100 k-points, spin-polarised): 50 s on 16 vCPUs (AMD EPYC).", "PBEsol+U single point with band energies, 2 runs (32 atoms, 100 k-points, spin-polarised): 82 s (bands at 38 k-points) and 90 s (bands at 109 k-points) on 16 vCPUs (AMD EPYC).", "PBEsol+U DFPT permittivity and Born charges with their ground state (32 atoms, 100 k-points, 400-point k-mesh for the field's response in a reduced basis, spin-polarised): 14 min on 32 vCPUs (AMD EPYC).", "Together these used 226 vCPU-hours."]}}